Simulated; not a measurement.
{"formula": "C12H12CoN10O2", "space_group": "P2_1/c", "property": "electric field gradients and quadrupole couplings", "method": {"name": "r²SCAN+rVV10", "program": "dft", "known_error": "In our tests on 74 crystals, none a known magnet or with a U, 83 quadrupole couplings lay typically 10% from the measured ones, but small ones can be far off, and in four salts with nearly degenerate d orbitals Fe's Mössbauer splittings were mostly 1.6 to 3 times too large."}, "notes": ["The gradients are for atoms at rest. Vzz is the tensor's principal value of largest size. A coupling is the size of eQVzz/h, for the isotope's tabulated quadrupole moment Q (Stone, IAEA, INDC(NDS)-0833, 2021). A site's number counts its element's sites in the structure's order.", "The gradients are those of the magnetic state, whose order, uneven filling of the orbitals or slight distortion can give a site a gradient or an asymmetry that the structure's symmetry forbids. Where it makes a site's atoms differ, the largest is given. An NQR line leaves out the hyperfine field of that order, which would split it.", "Our tests had no ²H, and no ¹⁴N in a molecule. Where water or a CH₃, NH₃ or NH₄ group turns, a measured coupling is an average, and can be far smaller.", "The remaining notes are on the crystal's structure and ground state.", "Without a U, the gap in r²SCAN+rVV10 of a compound with moments on an open d shell can be several times too narrow.", "r²SCAN+rVV10 can choose the wrong magnetic order, or give one to a crystal that really has none."], "caution": "Some of these results are doubtful; see the notes after them.", "values": {"sites": {"Co": {"Vzz_1e21_V_per_m2": -14.5, "asymmetry": 0.7, "Vzz_axis": "at 28° to its shortest bond (to N)", "isotope": "59Co", "quadrupole_coupling_size_MHz": 147, "highest_NQR_line_MHz": 29.9}, "C1": {"Vzz_1e21_V_per_m2": -1.42, "asymmetry": 0.77}, "C2": {"Vzz_1e21_V_per_m2": 2.17, "asymmetry": 0.88}, "C3": {"Vzz_1e21_V_per_m2": 3.23, "asymmetry": 0.79}, "C4": {"Vzz_1e21_V_per_m2": 2.75, "asymmetry": 0.18}, "C5": {"Vzz_1e21_V_per_m2": 3.16, "asymmetry": 0.08}, "C6": {"Vzz_1e21_V_per_m2": 4.06, "asymmetry": 0.06}, "O": {"Vzz_1e21_V_per_m2": -11.6, "asymmetry": 0.75, "isotope": "17O", "quadrupole_coupling_size_MHz": 7.17, "highest_NQR_line_MHz": 1.98}, "N1": {"Vzz_1e21_V_per_m2": -7.57, "asymmetry": 0.56, "isotope": "14N", "quadrupole_coupling_size_MHz": 3.74, "highest_NQR_line_MHz": 3.32}, "N2": {"Vzz_1e21_V_per_m2": -6.51, "asymmetry": 0.68, "isotope": "14N", "quadrupole_coupling_size_MHz": 3.22, "highest_NQR_line_MHz": 2.96}, "N3": {"Vzz_1e21_V_per_m2": -8.28, "asymmetry": 0.64, "isotope": "14N", "quadrupole_coupling_size_MHz": 4.09, "highest_NQR_line_MHz": 3.72}, "N4": {"Vzz_1e21_V_per_m2": -9.01, "asymmetry": 0.5, "isotope": "14N", "quadrupole_coupling_size_MHz": 4.45, "highest_NQR_line_MHz": 3.89}, "N5": {"Vzz_1e21_V_per_m2": -7.02, "asymmetry": 0.09, "isotope": "14N", "quadrupole_coupling_size_MHz": 3.47, "highest_NQR_line_MHz": 2.68}, "H1": {"Vzz_1e21_V_per_m2": 2.81, "asymmetry": 0.13, "isotope": "2H", "quadrupole_coupling_size_MHz": 0.194, "highest_NQR_line_MHz": 0.152}, "H2": {"Vzz_1e21_V_per_m2": 3.08, "asymmetry": 0.11, "isotope": "2H", "quadrupole_coupling_size_MHz": 0.213, "highest_NQR_line_MHz": 0.166}, "H3": {"Vzz_1e21_V_per_m2": 2.71, "asymmetry": 0.08, "isotope": "2H", "quadrupole_coupling_size_MHz": 0.188, "highest_NQR_line_MHz": 0.145}, "H4": {"Vzz_1e21_V_per_m2": 2.86, "asymmetry": 0.06, "isotope": "2H", "quadrupole_coupling_size_MHz": 0.198, "highest_NQR_line_MHz": 0.151}, "H5": {"Vzz_1e21_V_per_m2": 2.73, "asymmetry": 0.05, "isotope": "2H", "quadrupole_coupling_size_MHz": 0.189, "highest_NQR_line_MHz": 0.144}, "H6": {"Vzz_1e21_V_per_m2": 2.8, "asymmetry": 0.07, "isotope": "2H", "quadrupole_coupling_size_MHz": 0.194, "highest_NQR_line_MHz": 0.149}}}, "structure": {"cell": {"a": 7.903, "b": 12.684, "c": 7.132, "beta": 98.76}, "sites": [["Co", "2a", 0, 0, 0], ["C", "4e", 0.0766, 0.22, 0.9535], ["C", "4e", 0.2208, 0.169, 0.8874], ["C", "4e", 0.3275, 0.0075, 0.8129], ["C", "4e", 0.3573, 0.2224, 0.8292], ["C", "4e", 0.4658, 0.055, 0.7478], ["C", "4e", 0.4822, 0.1641, 0.7586], ["O", "4e", 0.1446, 0.0105, 0.2729], ["N", "4e", 0.0421, 0.1778, 0.4651], ["N", "4e", 0.0484, 0.6619, 0.4908], ["N", "4e", 0.1083, 0.6742, 0.9708], ["N", "4e", 0.1627, 0.7301, 0.4436], ["N", "4e", 0.2079, 0.063, 0.8827], ["H", "4e", 0.1102, 0.0698, 0.3505], ["H", "4e", 0.1412, 0.5542, 0.8495], ["H", "4e", 0.3109, 0.5775, 0.3115], ["H", "4e", 0.3627, 0.1923, 0.3376], ["H", "4e", 0.4094, 0.7031, 0.7883], ["H", "4e", 0.4378, 0.5074, 0.8046]], "relaxed_in": "r²SCAN+rVV10", "starting_structure": "a measured one from the Crystallography Open Database"}, "ground_state": {"method": "r²SCAN+rVV10", "program": "dft", "energy_above_hull_meV_per_atom": 220, "magnetic_order": "antiferromagnetic", "kind_of_order_is_decided_in_this_method": false}, "notes_on_the_results": {"notes": ["By Löwdin's projections, Co's d orbitals hold 7.26 electrons, and dxy + dx²−y² − (dxz + dyz)/2 − dz² is −0.47, with z along the axis of Vzz. These counts move charge from anions to cations, so they compare only between sites with like neighbours, and to about 0.03 electron. A positive imbalance makes Vzz more positive, but uneven p orbitals, which aren't counted, often outweigh it.", "Where the asymmetry is near 1, Vzz's sign and axis say little.", "The remaining notes are on the crystal's structure and ground state.", "The magnetic order is undecided, since the lowest states are too close to rank with confidence. The spins lie 7.1 Å or more apart and hardly couple, so they would be paramagnetic at all but the lowest temperatures."]}, "run_times": {"this_property": ["r²SCAN+rVV10 single point with electric field gradients (74 atoms, 60 k-points, spin-polarised): 3.4 min on 16 vCPUs (Intel Xeon).", "r²SCAN+rVV10 single point (74 atoms, 60 k-points, spin-polarised): 3.5 min on 16 vCPUs (Intel Xeon).", "Together these used 1.8 vCPU-hours."]}}